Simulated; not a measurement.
{"fragment": "SiF3N(CH3)2", "formula": "SiC2H6NF3", "face": "Ti₅Si₃(0001)", "about": "Part of a network of reactions for the thermal atomic layer deposition of Ti5Si3 on itself. The slab was cut from the crystal at rev-vdW-DF2's lattice (a = 7.444, c = 5.105 Å), and is 7.7 Å thick, with its lowest 53% of atoms held and Si and Ti outermost. In rev-vdW-DF2 it had the lowest surface energy of 13 endings of 3 low-index faces that aren't polar, each in its smallest cell, at chemical potentials midway between those of the film's equilibria with its two neighbouring solids. It's a magnet in rev-vdW-DF2, with up to 0.3 μB on an atom, and the learned potentials that proposed its structures take no spin. In rev-vdW-DF2's tests of this slab with Cl, CO and an adatom, a finer k-mesh than the energies' moved an energy of adsorption by up to 0.005 eV (0.2%), and more held layers by 0.08 eV (3.8%), where the percentages are of those energies' mean size. The moments lie in the slab's held underside, and the calculated crystal has none. They vary by a few μB a cell with the method and the k-mesh, at little cost in energy. r²SCAN+rVV10 would make the clean slab a stronger magnet, and 10 meV an atom lower than without spin, but that state isn't used.", "method": "Plane-wave PAW DFT. rev-vdW-DF2 made the structures and vibrations, from starts that learned potentials proposed, and r²SCAN+rVV10, optB88-vdW and RPBE are single points on those structures. optB88-vdW is close kin to rev-vdW-DF2, so their agreement shows little, and RPBE has no dispersion, so it binds large fragments too weakly. A star marks what is adsorbed. Each fragment is alone in its cell on a clean face, where a film that grows is crowded and rough. Energies are electronic, with no zero-point energy unless they say so. The slab is Ti54Si36, with its lowest 48 atoms held, in a cell of 1.44 nm² by 27.5 Å, with a dipole correction. Its k-mesh is 2×2 shifted for structures and 3×3 shifted for energies, which are extrapolated from a Gaussian smearing of 0.2 eV. Each energy had a search for lower electronic states. rev-vdW-DF2's also tested for a magnet, and the other methods have spin only where it found one. Free molecules and solids were relaxed in rev-vdW-DF2 too, in cells and meshes of their own, and each method has one cutoff for them and the slab. Atoms count as bonded within 1.22 times the sum of their covalent radii plus 0.1 Å, and hollows of different stacking aren't told apart. Wavenumbers are with the slab held still, so by the reduced mass the stretch of a bond to one of its atoms is too low, by up to about half where that atom is much the lighter.", "search": "The learned potential PET-MAD relaxed 112 starts, which were made by bringing the free molecule down onto the face, and as that could put its centre on the slab, 72 more that were docked. It then tried 96 changes to the lowest. Another learned potential relaxed 144 more starts. DFT relaxed 3 of the proposed structures.", "known_errors": ["Against 9 binding energies of H, O and small molecules on Ru, Rh and Ir, derived from measurements, the mean absolute error was 0.33 eV (29% of the mean size) in rev-vdW-DF2, 0.49 (43%) in r²SCAN+rVV10, 0.33 (29%) in optB88-vdW and 0.29 (25%) in RPBE. In rev-vdW-DF2, all of them were too strong. RPBE's error is mostly that of NH₃ and two alkanes, which it binds too weakly or not at all. In rev-vdW-DF2, 7 differences between them of over 0.2 eV (0.61 on average) were 25% off, and 100% had the right sign. So rev-vdW-DF2 missed our pass mark (0.2 eV and 25%, with differences under 50% off and 85% right in sign). Trends between faces are barely tested. No measured case had a halogen, a precursor or a large ligand, or was on Mo or a compound.", "A random 75 early fragments were searched again, about three times as hard and from another seed. In rev-vdW-DF2 that found a state over 0.1 eV lower (3% of a mean formation energy) in 6 of them, by at most 0.8 eV. The larger ones among them had had about 50 to 65 starts on PET-MAD, where later ones have 112."], "adsorption_energy_eV": {"reaction": "SiF3N(CH3)2(g) → SiF3N(CH3)2*", "rev-vdW-DF2": -2.1, "r²SCAN+rVV10": -2.28, "optB88-vdW": -2.12, "RPBE": -0.68, "range": "1.60 eV, 89% of their mean size (0.18 eV without RPBE)", "signs": "agree"}, "formation_energy_eV": {"reaction": "2 CH4(g) + NH3(g) + SiH4(g) + 3 HF(g) → SiF3N(CH3)2* + 6 H2(g)", "rev-vdW-DF2": -4.68, "r²SCAN+rVV10": -4.94, "optB88-vdW": -4.91, "RPBE": -2.32, "range": "2.62 eV, 62% of their mean size (0.26 eV without RPBE)", "signs": "agree"}, "desorption": {"about": "Whole, by detailed balance with an ideal gas, assuming that every collision sticks with no barrier, on 15 sites a nm². It may react sooner. The adsorbate's atoms vibrate harmonically on a rigid slab, with imaginary modes and those under 50 cm⁻¹ raised to that, which understates the entropy of what is loosely bound.", "°C": [200, 300, 400], "rev-vdW-DF2_zero_point_change_on_adsorbing_eV": 0.01, "free_energy_of_adsorption_at_10_Pa_eV": {"rev-vdW-DF2": [-0.63, -0.33, -0.04], "r²SCAN+rVV10": [-0.81, -0.51, -0.22], "optB88-vdW": [-0.65, -0.35, -0.06]}, "log10_rate_constant_per_s": {"rev-vdW-DF2": [-2.9, 0.9, 3.5], "r²SCAN+rVV10": [-4.8, -0.7, 2.2], "optB88-vdW": [-3.1, 0.7, 3.3], "range": [1.9, 1.6, 1.3]}, "unbound_at_this_structure_or_too_weakly_bound_for_a_rate_in": ["RPBE"]}, "in_rev-vdW-DF2": {"bonded": "N to 1 Ti; Si to 3 Ti; F to 1 Ti (×2)", "bonds_to_the_slab_Å": {"N5–Ti(s)": [2.27], "Si10–Ti(s)": [2.67, 2.67, 2.9], "F12–Ti(s)": [2.06], "F13–Ti(s)": [2.06]}, "own_bonds_Å": {"C1–N5": 1.49, "N5–C6": 1.49, "N5–Si10": 1.82, "Si10–F11": 1.62, "Si10–F12": 1.8, "Si10–F13": 1.79}, "bader_charge_e": -1.13, "bader_charges_e": {"C1": 0.29, "N5": -1.41, "C6": 0.29, "Si10": 2.07, "F11": -0.84, "F12": -0.83, "F13": -0.83}, "work_function_eV": {"clean": 4.54, "with_it": 4.58}, "d_band_centre_of_the_bonded_atoms_when_clean_eV": 0.95, "moment_of_the_cell_μB": {"clean": 2.07, "with_it": 0.13}, "largest_move_of_a_slab_atom_Å": 0.23, "wavenumbers_cm-1": "78 90 108 132 167 169 198 203 220 237 245 292 314 365 414 425 428 498 547 580 813 893 1005 1082 1091 1141 1211 1390 1418 1425 1436 1442 1453 2919 2922 2984 2986 3042 3044", "poses_and_their_eV_above_it_on_the_structures_mesh": [["N to 1 Ti; Si to 3 Ti; F to 1 Ti (×2)", 0.0], ["Si to 3 Ti; F to 1 Ti (×3)", 0.68]], "structure_Å": "C1 0.00 0.00 2.98; H2 -0.22 -0.18 4.05; H3 0.94 0.56 2.90; H4 -0.81 0.60 2.54; N5 0.15 -1.30 2.27; C6 1.20 -2.07 2.98; H7 2.16 -1.54 2.90; H8 0.94 -2.18 4.05; H9 1.32 -3.07 2.54; Si10 -1.41 -2.20 1.99; F11 -2.01 -2.55 3.46; F12 -2.58 -0.84 1.93; F13 -0.81 -3.90 1.94; Ti(s) 0.44 -1.14 0.03; Ti(s) -1.16 -3.85 -0.09; Ti(s) -2.71 -1.17 -0.09"}, "doubts": ["Some of these results are doubtful; see the notes after them."], "notes_on_the_results": {"doubts": ["It has no spin in r²SCAN+rVV10, which would make the slab a stronger magnet. Its energy includes rev-vdW-DF2's change with spin less the clean slab's, of -0.01 eV.", "It had the program's warning on its electronic state: unconfirmed state."]}, "run_times": ["a search for a fragment's poses with the learned potential PET-MAD (103 atoms): 1,828 s on 16 vCPUs (AMD EPYC).", "relaxations with a learned potential, and not DFT (103 atoms): 27 s on one shared H100.", "rev-vdW-DF2 relaxation of a slab, 4 runs (90 to 103 atoms): 360 to 1,436 s each on 16 vCPUs (AMD EPYC, Intel Xeon).", "rev-vdW-DF2 single point on a slab, with a search for lower electronic states, 4 runs (90 to 103 atoms): 72 to 3,225 s each on 16 vCPUs (AMD EPYC).", "r²SCAN+rVV10 single point on a slab, with a search for lower electronic states, 2 runs (90 to 103 atoms): 168 to 606 s each on 16 vCPUs (AMD EPYC, Intel Xeon).", "optB88-vdW single point on a slab, with a search for lower electronic states (90 atoms): 2,312 s on 16 vCPUs (Intel Xeon).", "RPBE single point on a slab, with a search for lower electronic states (90 atoms): 973 s on 16 vCPUs (AMD EPYC).", "rev-vdW-DF2 single point on a slab, with a search for lower electronic states (103 atoms): 1,644 s on 32 vCPUs (AMD EPYC).", "rev-vdW-DF2 force constants of an adsorbate by finite differences in the DFT code, 3 runs (103 atoms): 1,143 to 2,290 s each on 16 vCPUs (AMD EPYC, Intel Xeon).", "optB88-vdW single point on a slab, with a search for lower electronic states (103 atoms): 861 s on 32 vCPUs (AMD EPYC).", "RPBE single point on a slab, with a search for lower electronic states (103 atoms): 2,369 s on 32 vCPUs (Intel Xeon)."]}